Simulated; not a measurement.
{"formula": "Zr2Be2Zn", "space_group": "Cmmm", "property": "electric field gradients and quadrupole couplings", "method": {"name": "r²SCAN", "program": "dft", "known_error": "In our tests on 74 crystals, 83 quadrupole couplings of various elements lay typically 10% from the measured ones, and within 25% four times in five, though small ones can be far off."}, "notes": ["The gradients are for atoms at rest. Vzz is the tensor's principal value of largest size. A coupling is the size of eQVzz/h, for the isotope's tabulated quadrupole moment Q (Stone, IAEA, INDC(NDS)-0833, 2021)."], "caution": "Some of these results are doubtful; see the notes after them.", "values": {"sites": {"Zr": {"Vzz_1e21_V_per_m2": -6.62, "asymmetry": 0.15, "isotope": "91Zr", "quadrupole_coupling_size_MHz": 28.2, "highest_NQR_line_MHz": 8.42}, "Be": {"Vzz_1e21_V_per_m2": 0.32, "asymmetry": 0.77, "isotope": "9Be", "quadrupole_coupling_size_MHz": 0.403, "highest_NQR_line_MHz": 0.221}, "Zn": {"Vzz_1e21_V_per_m2": 4.15, "asymmetry": 0.97, "isotope": "67Zn", "quadrupole_coupling_size_MHz": 12.2, "highest_NQR_line_MHz": 3.25}}}, "structure": {"cell": {"a": 3.774, "b": 12.43, "c": 3.297}, "sites": [["Zr", "4i", 0, 0.1298, 0], ["Be", "4j", 0, 0.296, 0.5], ["Zn", "2c", 0.5, 0, 0.5]], "relaxed_in": "r²SCAN", "starting_structure": "a calculated one from the Alexandria database"}, "ground_state": {"method": "r²SCAN", "program": "dft", "energy_above_hull_meV_per_atom": 0, "magnetic_order": "none"}, "notes_on_the_results": {"notes": ["At Zr and Be, a coarser mesh of k-points may change the gradient by up to a quarter, or by 0.04 × 10²¹ V/m² where it is small.", "Where the asymmetry is near 1, Vzz's sign and axis say little."]}, "run_times": {"this_property": ["r²SCAN single point with electric field gradients (5 atoms, 5,400 k-points): 15 s on 16 vCPUs (Intel Xeon).", "r²SCAN single point with electric field gradients (5 atoms, 2,400 k-points): 28 s on 4 vCPUs (Intel Xeon).", "Together these used 5.9 vCPU-minutes."]}}